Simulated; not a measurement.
{"formula": "GeTe", "space_group": "R3m", "property": "a dopant's or impurity's charge states, levels and formation energy", "of": {"defect": "La on Ge's site"}, "series": ["Guests on Ge's site in GeTe (R3m)", "La on Ge's site in different crystals"], "results": {"r²SCAN+rVV10": {"method": {"name": "r²SCAN+rVV10 supercell at one k-point, searched from several starting structures in PBEsol, corrected for its size, and set against HSE06's band edges, with the energies of the states that are stable or nearly so from a larger supercell of 100 atoms at four k-points", "program": "VASP 6.6.1 for the supercells and the alignment of the band edges, and our DFT code for the host's permittivities, gap in HSE06 and competing phases, with our own scripts for the search, the relaxations and the size correction", "known_error": "As it's run here, 16 levels of single donors were 0.12 eV from measured ones on average, or 39% of their mean depth. It gave no value for 4 more, which may be the harder ones. For impurities of all sorts it missed our pass mark in Ge, since it lacked over a fifth of the levels and it often mistook the change from one guest to another: 29 levels were 24% of the gap off on average, and mostly too high. The tests of the method as it's run here weren't blind: the calculation, and our rules for which values count, were refined after results on those cases had been seen, though nothing was fitted to them. With earlier builds and no larger supercell, a blind test missed our pass mark on 20 donors, whose depths were 0.15 eV from measured ones on average (75% of the mean depth). Formation energies were checked only for 8 interstitial 3d metals in Si, and were 0.43 eV (16%) from measured ones on average, and mostly too low.", "formation_energies": "They are VASP's, all shifted by under 0.01 eV, which is our DFT code's difference from it on single points at a charge of +1, each with its own elements. That is because VASP's PAW files here are lighter."}, "values": {"host_band_gap_in_HSE06_eV": 0.72, "stable_charges": [1, 0], "further_charges_may_be_stable": true, "transition_levels": [{"charges": "+1/0", "rests_on": "a hydrogen-like model with r²SCAN's band mass", "above_valence_band_eV": 0.72, "below_conduction_band_eV": 0.0, "kind": "shallow donor"}], "formation_energy_with_fermi_level_at_valence_band_top_eV": {"+1": 1.41, "0": 2.13}, "formation_energy_with_fermi_level_in_mid_gap_eV": 1.77, "growth_for_these_energies": {"favours_the_defect": "most", "chemical_potentials_from_elements_at_0_K_eV": {"La": -4.73, "Ge": 0.0}, "in_equilibrium_with": ["elemental Ge", "solid LaTe₂ from the Materials Project"]}}, "bader_charges": {"method": "Bader's partition of r²SCAN+rVV10's density in our DFT code, on VASP's structures and spins, in units of e. They are usually much smaller than formal charges.", "by_the_cell's_charge": {"+1": {"guest": 1.67, "atom_that_it_replaces": 0.39, "nearest_neighbours": [{"element": "Te", "count": 6, "mean_charge": -0.56, "in_the_perfect_crystal": -0.39}]}}}, "second_code": {"method": "Our DFT code repeated the stable states in r²SCAN+rVV10 as single points on VASP's structures and spins, with its own PAW files and its own energies of the elements. It then searched each for a lower electronic state, with the spin free and the atoms held. The structures, the band edges, any change in a larger supercell and any hydrogen-like estimate are taken from the first calculation, so those aren't checked.", "formation_energy_from_the_elements_in_mid_gap": {"VASP_eV": -2.96, "dft_eV": -2.96, "difference_as_percent": -0.1}, "search_by_charge": {"+1": "It found no state more than 0.05 eV lower."}}}, "HSE06": {"method": {"name": "HSE06 supercell at one k-point, with the atoms relaxed from where r²SCAN+rVV10 left them after a search in PBEsol, and corrected for its size, with r²SCAN+rVV10's changes of energy in a larger supercell of 100 atoms at four k-points", "program": "Our DFT code, after the semilocal runs in VASP 6.6.1, with our own scripts for the search, the relaxations and the size correction", "known_error": "As it's run here, 19 levels of single donors were 0.10 eV from measured ones on average, or 32% of their mean depth. It gave no value for 1 more, which may be the harder ones. For impurities of all sorts it missed our pass mark in Ge, since it lacked over a fifth of the levels and it often mistook the change from one guest to another: 30 levels were 24% of the gap off on average, and mostly too high. The tests of the method as it's run here weren't blind: the calculation, and our rules for which values count, were refined after results on those cases had been seen, though nothing was fitted to them. With an earlier build of VASP, no larger supercell and the atoms held, a blind test missed our pass mark on 20 donors, whose depths were 0.13 eV from measured ones on average (59% of the mean depth)."}, "values": {"host_band_gap_eV": 0.72, "stable_charges": [1, 0], "further_charges_may_be_stable": true, "transition_levels": [{"charges": "+1/0", "rests_on": "a hydrogen-like model with r²SCAN's band mass", "above_valence_band_eV": 0.72, "below_conduction_band_eV": 0.0, "kind": "shallow donor"}]}}, "DD-RSH-CAM": {"method": {"name": "DD-RSH-CAM supercell at one k-point, with the atoms relaxed from where r²SCAN+rVV10 left them after a search in PBEsol, and corrected for its size, with r²SCAN+rVV10's changes of energy in a larger supercell of 100 atoms at four k-points", "program": "Our DFT code, after the semilocal runs in VASP 6.6.1, with our own scripts for the search, the relaxations and the size correction", "known_error": "As it's run here, 20 levels of single donors were 0.15 eV from measured ones on average, or 50% of their mean depth, and mostly too deep. For impurities of all sorts it missed our pass mark in Ge, since it lacked over a fifth of the levels and it often mistook the change from one guest to another: 30 levels were 23% of the gap off on average, and mostly too high. The tests of the method as it's run here weren't blind: the calculation, and our rules for which values count, were refined after results on those cases had been seen, though nothing was fitted to them. With an earlier build of VASP, no larger supercell and the atoms held, a blind test missed our pass mark on 17 donors, whose depths were 0.19 eV from measured ones on average (79% of the mean depth)."}, "values": {"host_band_gap_eV": 0.54, "stable_charges": [1, 0], "further_charges_may_be_stable": true, "transition_levels": [{"charges": "+1/0", "rests_on": "a hydrogen-like model with r²SCAN's band mass", "above_valence_band_eV": 0.54, "below_conduction_band_eV": 0.0, "kind": "shallow donor"}]}}}, "agreement": "The functionals r²SCAN+rVV10, HSE06 and DD-RSH-CAM agree that this defect can turn positive (a donor level), and that it is stable at a charge of +1 and 0. A level counts here however deep it is, and needn't dope the crystal. Further charges may be stable in each. The one level that can be compared is (+1/0): r²SCAN+rVV10, HSE06 and DD-RSH-CAM make it shallow by the same hydrogen-like model, and differ by under 1% of the gap. These results aren't independent: the hybrids start from r²SCAN+rVV10's structures and spins, or from each other's, and try no other charge, and r²SCAN+rVV10 takes HSE06's band edges.", "formation_energy_from_the_elements_in_mid_gap": {"about": "The guest comes from its element at 0 K, and any atom that it replaces returns to its own, so no compound limits their chemical potentials. The Fermi level is in the middle of HSE06's gap, and each method has its own lowest charge there. The elements have r²SCAN's structures and magnetic orders in each method, but for weak moments and moves worth under 0.05 eV, and any change that r²SCAN found in a larger supercell is added in each. Unless it's noted otherwise, the r²SCAN and rev-vdW-DF2 values are VASP's, shifted by our DFT code's difference from it on single points in r²SCAN. The HSE06 value comes from the same code and supercells as its levels, with no dispersion forces. The rev-vdW-DF2 value comes from single points in VASP on r²SCAN's structures and spins, at each charge within 0.5 eV of the lowest in r²SCAN. HSE06's and rev-vdW-DF2's formation energies haven't been checked against measurements. HSE06's value rests on elemental La, and a hybrid is poorly suited to a metal with partly filled d bands.", "r²SCAN+rVV10": {"program": "VASP, shifted towards our DFT code", "charge": 1, "energy_eV": -2.96}, "HSE06": {"program": "our DFT code", "charge": 1, "energy_eV": -2.93, "by_charge_with_fermi_level_at_valence_band_top_eV": {"+1": -3.29}}, "rev-vdW-DF2": {"program": "VASP, shifted towards our DFT code", "charge": 1, "energy_eV": -2.31}, "agreement": {"on_the_sign": "they agree", "spread_eV": 0.65, "spread_as_percent_of_the_mean_size": 24}}, "explaining_quantities": {"about": "These are for the first supercell, and the charges that came out stable, except those whose energy is only an estimate. Each functional relaxes from the last one's structure, and stops once it's predicted to gain under 8 meV more (16 in r²SCAN, after its first step), so distances may be a few hundredths of an Å off its own minimum, or still the last one's. One k-point can split bonds that should be equal, by as much as 6% for a soft centre in a narrow gap, and so a splitting of that size doesn't show a real distortion. A guest's move off its site may be false too. Orbitals are Kohn–Sham ones at the supercell's one k-point, which misses the band edges, and count from that functional's own valence-band top with no correction for the cell's charge, so they aren't transition levels. The nearest atoms needn't all be bonded.", "host_band_edges_on_r²SCAN+rVV10's_structure_with_the_mean_potentials_aligned": {"r²SCAN+rVV10": {"valence_band_top_eV": 0.0, "conduction_band_bottom_eV": 0.52}, "HSE06": {"valence_band_top_eV": -0.11, "conduction_band_bottom_eV": 0.61}}, "host_static_permittivity_in_r²SCAN_principal_values": [39.2, 105.8, 105.8], "r²SCAN+rVV10": {"moments_and_shares": "within VASP's atomic spheres", "nearest_atoms_of_the_replaced_atom_Å": {"Te": [2.8, 2.86, 2.86, 3.17, 3.18, 3.23]}, "by_charge": {"+1": {"nearest_atoms_Å": {"Te": [3.12, 3.12, 3.13, 3.2, 3.21, 3.22]}, "guest_off_its_site_Å": 0.38, "largest_move_of_a_host_atom_Å": 0.22, "the_cell's_moment_μB": 0, "highest_filled_orbital": {"eV": -0.47, "percent_on_the_guest": 2}, "lowest_empty_orbital": {"eV": 0.82, "percent_on_the_guest": 4}}}}, "HSE06": {"moments_and_shares": "Hirshfeld's and Voronoi's, in our DFT code", "nearest_atoms_of_the_replaced_atom_Å": {"Te": [2.8, 2.86, 2.86, 3.18, 3.18, 3.23]}, "by_charge": {"+1": {"nearest_atoms_Å": {"Te": [3.15, 3.15, 3.15, 3.17, 3.17, 3.17]}, "guest_off_its_site_Å": 0.35, "largest_move_of_a_host_atom_Å": 0.22, "the_cell's_moment_μB": 0, "highest_filled_orbital": {"eV": -0.55, "percent_on_the_guest": 2}, "lowest_empty_orbital": {"eV": 1.09, "percent_on_the_guest": 2}}}}, "DD-RSH-CAM": {"moments_and_shares": "Hirshfeld's and Voronoi's, in our DFT code", "nearest_atoms_of_the_replaced_atom_Å": {"Te": [2.81, 2.87, 2.87, 3.17, 3.17, 3.22]}, "by_charge": {"+1": {"nearest_atoms_Å": {"Te": [3.15, 3.15, 3.15, 3.18, 3.18, 3.18]}, "guest_off_its_site_Å": 0.33, "largest_move_of_a_host_atom_Å": 0.23, "the_cell's_moment_μB": 0, "highest_filled_orbital": {"eV": -0.53, "percent_on_the_guest": 3}, "lowest_empty_orbital": {"eV": 0.85, "percent_on_the_guest": 1}}}}}, "structure": {"host": {"relaxed_in": "r²SCAN+rVV10", "relaxed_by": "our DFT code", "cell": {"a": 4.171, "c": 10.808}, "sites": [["Ge", "3a", 0, 0, 0], ["Te", "3a", 0, 0, 0.4678]], "starting_structure": "a calculated one from the Materials Project"}, "defect_in_r²SCAN+rVV10": {"supercell_vectors_Å": [[0.0, 0.0, -10.808], [10.428, 6.021, -3.603], [0.0, -12.042, -3.603]], "the_16_nearest_atoms_from_the_guest_by_charge_Å": {"+1": [["Te", 0.04, -2.49, -1.88], ["Te", -2.14, 1.29, -1.88], ["Te", 2.18, 1.27, -1.85], ["Te", -2.14, -1.23, 2.04], ["Te", 2.24, -1.21, 1.96], ["Te", 0.07, 2.55, 1.96], ["Ge", 2.11, -1.19, -3.34], ["Ge", 0.02, 2.43, -3.34], ["Ge", -2.09, -1.2, -3.35], ["Ge", 2.11, -3.61, 0.39], ["Ge", -2.08, 3.63, 0.39], ["Ge", -2.09, -3.62, 0.41], ["Ge", -4.19, 0.01, 0.41], ["Ge", 4.2, 0.0, 0.41], ["Ge", 2.1, 3.64, 0.42], ["Ge", -0.04, -2.42, 3.99]]}}}, "notes": {"on all the methods": ["Charges from +1 to −3 were calculated, in a supercell of 50 atoms whose images lie 10.8 Å apart. There, at one mean-value k-point, away from Γ, VASP relaxed 61 defect structures with PBEsol, and then, with r²SCAN+rVV10, the best at each charge that the defect held. A relaxation stops, often at its first step in the second functional, once it is predicted to gain under 4 meV more in the first or 8 meV in the second (16 after its first step), and that gain is counted. One that runs out of steps may have up to 50 meV left. The size correction (after Kumagai and Oba) uses a static permittivity of 39 to 106 by axis. Of the structures in PBEsol, 40 began from random distortions, at charges of +1, −1, −2 and −3, and seven of these came to no usable end. Where PBEsol left other forms near the best there, the lowest few were relaxed in r²SCAN+rVV10 too. That stage found no clearly lower state that is counted.", "Only the nearest neighbours are listed, so longer bonds may be left out.", "Every value leaves out spin–orbit coupling, which in r²SCAN+rVV10 narrows the host's gap by 0.10 eV (20%).", "The host was relaxed with its symmetry kept. On a coarser k-mesh that both codes took, VASP's gap with the supercell's PAW files differs from our DFT code's in HSE06 by −0.020 eV (−2.7%), and in DD-RSH-CAM by +0.030 eV (+5.5%).", "DD-RSH-CAM's share of exact exchange comes from the electronic permittivity in r²SCAN, and wasn't made self-consistent. Fitted to the screening in the random-phase approximation on r²SCAN's bands, its inverse range is 1.21 Å⁻¹.", "The search can still miss a lower structure. In 91 settled defects of a random sample, twelve further random starting structures at each charge that they held lowered the least energy at some Fermi level by over 0.1 eV in 11, in r²SCAN's first supercell. The median of those falls was 0.4 eV (17% of the gap), and the largest 1.9 eV. Counting unstable charges too, 27 of 424 states fell by over 0.1 eV. This record's values include no such further random structures.", "To scale any error here, 0.1 eV is 14% of this crystal's gap in HSE06. The tests and other runs of ours that the methods' notes cite mostly used earlier builds of the programs."], "on r²SCAN+rVV10": ["Aligned by the mean electrostatic potential, HSE06's valence-band top lies 0.11 eV below r²SCAN+rVV10's, and its conduction-band bottom 0.09 eV above r²SCAN+rVV10's, whose gap is 0.52 eV with the supercell's settings. Unless it is said below, a deep level stays put while those edges move, so its depth changes by that edge's shift.", "With r²SCAN+rVV10, VASP also relaxed the states that are stable or nearly so in a larger supercell, of 100 atoms whose images lie 14.0 Å apart, and corrected them likewise. That changed their energies by −0.13 eV at +1, +0.01 eV at −1 and +0.18 eV at −2. In that cell they and the perfect crystal were last relaxed with four k-points in place of one, which by itself changed their energies by up to 0.12 eV, except that a state with a trapped or a widely spread carrier kept one, and takes that change from a state without it. One k-point had distorted the perfect crystal there, by 0.06 Å (root mean square), which the four undid. The first supercell keeps such a distortion, of 0.04 Å in r²SCAN+rVV10, so its structures are less sure. The results include those changes, while the structures are the first cell's. Any other charge takes the change of the nearest one that was repeated. Counting from the valence-band top, the first cell alone gave (+1/0) shallow, under 0.01 eV from the conduction-band bottom by a hydrogen-like model. A still larger cell might move the formation energy by up to as much again, either way.", "The level (+1/0) is shallow: no deeper state of its electron was found by a search that began in PBEsol, and a hydrogen-like model with a calculated band mass of 0.19 free-electron masses binds it by under 0.01 eV.", "At a charge of +1, it has 6 Te at 3.12 to 3.22 Å, where Ge had 6 Te at 2.81 to 3.23 Å, and lies 0.4 Å off the site.", "Where La has a partly filled d or f shell, its levels are less sure, since r²SCAN misplaces such a shell. At a charge of −1 the extra electrons spread widely from each of the search's usual starting structures that settled in PBEsol, whose conduction band lies too low. So four distorted starting structures were relaxed again at a k-point where that band lies 0.08 eV higher. The lowest structure that kept those electrons localised wasn't the best at that charge back at the usual k-point. A DX centre isn't ruled out.", "With the Fermi level at the valence-band top, the formation energy is 3.28 eV at a charge of −1, 4.13 eV at −2 and 5.02 eV at −3. By these runs those charges are never stable, and in a larger cell the defect may not keep them.", "The chemical potentials rest on energies at 0 K in r²SCAN+rVV10, by our DFT code, of the elements, the host and any competing phases, each relaxed within its symmetry and searched for lower magnetic states in small cells. Those phases were picked from lists of known and predicted crystals by earlier calculations and learned potentials' estimates, so one may have been missed. Unmeasured cells that seem to be only the host with a little of the guest weren't counted."], "on HSE06": ["Our DFT code then relaxed the perfect cell and five of the defect's structures in HSE06, on the same lattice but without dispersion forces. The perfect cell's atoms moved by up to 0.01 Å, which gained 0.01 eV, and the defect's structures were given the same moves beforehand. The valence-band top and the gap of 0.72 eV are HSE06's by our DFT code for the crystal's own cell, whose atoms were relaxed likewise, but on a k-mesh and with its symmetry kept. That hardly changed the gap.", "At each structure's end our DFT code searched for a lower electronic state, with the net spin free. The atoms were held in that search, so it can miss a state that is lower only once they have moved. For the states that count it found none more than 0.03 eV lower.", "With r²SCAN+rVV10, VASP also relaxed the states that are stable or nearly so in a larger supercell, of 100 atoms whose images lie 14.0 Å apart, and corrected them likewise. That changed their energies by −0.13 eV at +1, +0.01 eV at −1 and +0.18 eV at −2. In that cell they and the perfect crystal were last relaxed with four k-points in place of one, which by itself changed their energies by up to 0.12 eV, except that a state with a trapped or a widely spread carrier kept one, and takes that change from a state without it. One k-point had distorted the perfect crystal there, by 0.06 Å (root mean square), which the four undid. The first supercell keeps such a distortion, of 0.04 Å in r²SCAN+rVV10, so its structures are less sure. HSE06 wasn't run in that cell, and its energies at those charges are given the same changes. Any other charge takes the change of the nearest one that was repeated.", "As the Fermi level rises through the gap, the defect's charge goes from +1 to 0. (+1/0) is shallow: no deeper state of its electron was found, and a hydrogen-like model with a calculated band mass of 0.19 free-electron masses binds it by under 0.01 eV. No negative state was found to be stable in the gap (though the crossing (+1/−1) lies only 0.17 eV inside the conduction band).", "Counting from the valence-band top, the study from r²SCAN+rVV10's energies, in the same gap, has (+1/0) shallow, under 0.01 eV from the conduction-band bottom by a hydrogen-like model.", "At a charge of +1, it has 6 Te at 3.15 to 3.17 Å, where Ge had 6 Te at 2.81 to 3.24 Å, and lies 0.3 Å off the site.", "In HSE06 some of the charge is in a band at a charge of 0, so that state is left out.", "The defect's own relaxation in HSE06 gained 0.01 eV at +1, 0.08 eV at −1, 0.09 eV at −2 and 0.08 eV at −3.", "Where La has a partly filled d or f shell, its levels are less sure, since its starting structures and spins come from semilocal functionals, and a hybrid too can misplace such a shell. At a charge of −1 the extra electrons spread widely from each of the search's usual starting structures that settled in PBEsol, whose conduction band lies too low. So four distorted starting structures were relaxed again at a k-point where that band lies 0.08 eV higher. The lowest structure that kept those electrons localised wasn't the best at that charge back at the usual k-point. A DX centre isn't ruled out.", "These further numbers aren't settled. A state at a charge of 0 isn't counted, since some of the charge is in a band. If it is counted, then by HSE06's own states, at +1, 0, −1, −2 and −3, (+1/0) lies 0.24 eV inside the conduction band. The energy of so spread an electron depends on the cell. At its one k-point, the perfect crystal's lowest empty level lies 0.38 eV above the conduction-band bottom, and the electron gains up to 0.10 eV by exchange with itself.", "A shallow level's depth isn't the hybrid's own, since the model takes the mass and permittivity that the study in r²SCAN used."], "on DD-RSH-CAM": ["Our DFT code then relaxed the perfect cell and five of the defect's structures in DD-RSH-CAM, on the same lattice but without dispersion forces. The perfect cell's atoms moved by up to 0.01 Å, which gained 0.01 eV, and the defect's structures were given the same moves beforehand. The valence-band top and the gap of 0.54 eV are DD-RSH-CAM's by our DFT code for the crystal's own cell, whose atoms were relaxed likewise, but on a k-mesh and with its symmetry kept. That narrowed the gap by 0.01 eV. DD-RSH-CAM's share of exact exchange falls from 100% at short range to 3% at long range, which is the inverse of the crystal's electronic permittivity, and is half way between at 0.4 Å.", "At each structure's end our DFT code searched for a lower electronic state, with the net spin free. The atoms were held in that search, so it can miss a state that is lower only once they have moved. For the states that count it found none more than 0.03 eV lower.", "With r²SCAN+rVV10, VASP also relaxed the states that are stable or nearly so in a larger supercell, of 100 atoms whose images lie 14.0 Å apart, and corrected them likewise. That changed their energies by −0.13 eV at +1, +0.01 eV at −1 and +0.18 eV at −2. In that cell they and the perfect crystal were last relaxed with four k-points in place of one, which by itself changed their energies by up to 0.12 eV, except that a state with a trapped or a widely spread carrier kept one, and takes that change from a state without it. One k-point had distorted the perfect crystal there, by 0.06 Å (root mean square), which the four undid. The first supercell keeps such a distortion, of 0.04 Å in r²SCAN+rVV10, so its structures are less sure. DD-RSH-CAM wasn't run in that cell, and its energies at those charges are given the same changes. Any other charge takes the change of the nearest one that was repeated.", "As the Fermi level rises through the gap, the defect's charge goes from +1 to 0. (+1/0) is shallow: no deeper state of its electron was found, and a hydrogen-like model with a calculated band mass of 0.19 free-electron masses binds it by under 0.01 eV. No negative state was found to be stable in the gap (though the crossing (+1/−1) lies only 0.15 eV inside the conduction band).", "Counting from the valence-band top, the study from r²SCAN+rVV10's energies, in HSE06's gap of 0.7 eV, has (+1/0) shallow, under 0.01 eV from the conduction-band bottom by a hydrogen-like model.", "At a charge of +1, it has 6 Te at 3.15 to 3.18 Å, where Ge had 6 Te at 2.82 to 3.22 Å, and lies 0.3 Å off the site.", "In DD-RSH-CAM some of the charge is in a band at a charge of 0, so that state is left out.", "The defect's own relaxation in DD-RSH-CAM gained 0.02 eV at +1, 0.02 eV at −1, 0.02 eV at −2 and 0.02 eV at −3.", "Where La has a partly filled d or f shell, its levels are less sure, since its starting structures and spins come from semilocal functionals, and a hybrid too can misplace such a shell. At a charge of −1 the extra electrons spread widely from each of the search's usual starting structures that settled in PBEsol, whose conduction band lies too low. So four distorted starting structures were relaxed again at a k-point where that band lies 0.08 eV higher. The lowest structure that kept those electrons localised wasn't the best at that charge back at the usual k-point. A DX centre isn't ruled out.", "These further numbers aren't settled. A state at a charge of 0 isn't counted, since some of the charge is in a band. If it is counted, then by DD-RSH-CAM's own states, at +1, 0, −1, −2 and −3, (+1/0) lies 0.21 eV inside the conduction band. The energy of so spread an electron depends on the cell. At its one k-point, the perfect crystal's lowest empty level lies 0.37 eV above the conduction-band bottom, and the electron gains up to 0.05 eV by exchange with itself.", "A shallow level's depth isn't the hybrid's own, since the model takes the mass and permittivity that the study in r²SCAN used."]}, "run_times": ["HSE06 single point, with a search for lower states, in our DFT code (50 atoms): 167 s on 8 vCPUs (AMD EPYC).", "HSE06 relaxation, with a search for lower states, in our DFT code (50 atoms): 144 s on 8 vCPUs (AMD EPYC).", "HSE06 band edges of the host in our DFT code (2 atoms): 6 s on 16 vCPUs (AMD EPYC).", "HSE06 relaxation of the host's own cell in our DFT code (2 atoms): 12 s on 8 vCPUs (AMD EPYC).", "HSE06 band edges of the host in our DFT code (2 atoms): 37 s on 8 vCPUs (Intel Xeon).", "HSE06 relaxation, with a search for lower states, in our DFT code, 5 runs (50 atoms): 13 to 40 s each on one H200.", "DD-RSH-CAM single point, with a search for lower states, in our DFT code (50 atoms): 220 s on 8 vCPUs (AMD EPYC).", "DD-RSH-CAM relaxation, with a search for lower states, in our DFT code (50 atoms): 124 s on 8 vCPUs (AMD EPYC).", "DD-RSH-CAM band edges of the host in our DFT code (2 atoms): 9 s on 16 vCPUs (AMD EPYC).", "DD-RSH-CAM relaxation of the host's own cell in our DFT code (2 atoms): 9 s on 8 vCPUs (AMD EPYC).", "DD-RSH-CAM band edges of the host in our DFT code (2 atoms): 42 s on 8 vCPUs (Intel Xeon).", "DD-RSH-CAM relaxation, with a search for lower states, in our DFT code, 5 runs (50 atoms): 17 to 32 s each on one H200.", "HSE06 single point of a reference in our DFT code, 2 runs (2 to 4 atoms): 16 to 62 s each on 8 vCPUs (AMD EPYC).", "r²SCAN+rVV10 single point, with a search for lower states, in our DFT code, 2 runs (50 atoms): 38 to 101 s each on 8 vCPUs (AMD EPYC, Intel Xeon).", "r²SCAN+rVV10 single point of a reference in our DFT code, 2 runs (2 to 4 atoms): 5 s each on 8 vCPUs (AMD EPYC, Intel Xeon)."]}